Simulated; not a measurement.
{"formula": "C15H13ClN2O3", "space_group": "P-1", "property": "Bader charges", "method": {"name": "r²SCAN+rVV10, with Bader's analysis of the density", "program": "our DFT code", "known_error": "In our tests on over 100 crystals, our DFT code's and VASP's mean charges of an element differed by 0.01 e in the median, and by about 0.3 e at most, in perchlorates, where our DFT code's match a calculation with all the electrons."}, "notes": ["Sites are numbered by element in the order of the structure's list, and are given only where an element's atoms differ by 0.05 e or more.", "A Bader charge is not an oxidation state: in a salt it's usually smaller, and in an alloy it also counts how the atoms share the space.", "Our own script averages the atoms' charges, and gives any maximum of the density on a bond between two like atoms of a non-metal or metalloid to those atoms.", "The remaining notes are on the crystal's structure and ground state.", "In a crystal of molecules, the gap in r²SCAN+rVV10 was typically 35 to 45% narrower than by G₀W₀ in our tests."], "structure": {"cell": {"a": 8.155, "b": 8.856, "c": 9.172, "alpha": 92.45, "beta": 96.4, "gamma": 94.26}, "sites": [["C", "2i", 0.0065, 0.2553, 0.4853], ["C", "2i", 0.0614, 0.806, 0.1433], ["C", "2i", 0.0785, 0.8246, 0.2982], ["C", "2i", 0.1072, 0.8506, 0.5986], ["C", "2i", 0.1181, 0.3601, 0.4153], ["C", "2i", 0.1269, 0.3657, 0.2653], ["C", "2i", 0.163, 0.8917, 0.0643], ["C", "2i", 0.2002, 0.9356, 0.3731], ["C", "2i", 0.209, 0.9478, 0.5293], ["C", "2i", 0.2381, 0.4709, 0.2135], ["C", "2i", 0.2834, -0.0001, 0.1368], ["C", "2i", 0.3016, 0.0222, 0.2871], ["C", "2i", 0.3164, 0.0686, 0.6218], ["C", "2i", 0.3259, 0.5631, 0.4596], ["C", "2i", 0.3392, 0.571, 0.3115], ["H", "2i", 0.0322, 0.2794, 0.9076], ["H", "2i", 0.0459, 0.2894, 0.1898], ["H", "2i", 0.1148, 0.8579, 0.7167], ["H", "2i", 0.1545, 0.8764, 0.9461], ["H", "2i", 0.2121, 0.457, 0.6182], ["H", "2i", 0.2449, 0.4771, 0.0964], ["H", "2i", 0.3625, 0.0674, 0.0731], ["H", "2i", 0.3697, 0.1445, 0.823], ["H", "2i", 0.394, 0.106, 0.3409], ["H", "2i", 0.3966, 0.6373, 0.5446], ["H", "2i", 0.378, 0.3827, 0.8951], ["H", "2i", 0.4262, 0.6554, 0.2753], ["H", "2i", 0.4876, 0.6861, -0.0033], ["O", "2i", 0.3143, 0.0514, 0.7638], ["O", "2i", 0.3929, 0.1739, 0.5713], ["O", "2i", 0.4171, 0.2865, 0.9295], ["N", "2i", 0.0218, 0.2668, 0.6301], ["N", "2i", 0.2186, 0.4595, 0.5062], ["Cl", "2i", 0.2958, 0.5916, 0.8308]], "relaxed_in": "r²SCAN+rVV10", "starting_structure": "a measured one from the Crystallography Open Database"}, "values": {"mean_charges_e": {"C": 0.25, "H": 0.26, "O": -1.24, "N": -1.32, "Cl": -0.77}, "charges_of_unlike_sites_e": {"C1": 0.63, "C2": -0.02, "C3": 0.53, "C4": -0.01, "C5": 0.49, "C6": 0.03, "C7": -0.02, "C8": -0.02, "C9": -0.02, "C10": 0.0, "C11": -0.03, "C12": -0.02, "C13": 1.7, "C14": 0.48, "C15": 0.03, "H1": 0.08, "H2": 0.1, "H3": 0.11, "H4": 0.06, "H5": 0.52, "H6": 0.13, "H7": 0.09, "H8": 0.67, "H9": 0.1, "H10": 0.15, "H11": 0.61, "H12": 0.15, "H13": 0.61, "N1": -1.29, "N2": -1.35}, "mean_basin_volumes_Å3": {"C": 9.8, "H": 4.8, "O": 17.6, "N": 13.3, "Cl": 35.6}}, "ground_state": {"method": "r²SCAN+rVV10", "program": "our DFT code", "energy_above_hull_meV_per_atom": 195, "magnetic_order": "none"}, "run_times": {"this_property": ["Our DFT code, r²SCAN+rVV10 single point with Bader charges (68 atoms, 60 k-points): 30 s on 16 vCPUs (AMD EPYC)."]}}